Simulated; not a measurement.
{"formula": "BiSnSe", "space_group": "P3m1", "property": "spin–orbit splittings at the band edges", "method": {"name": "r²SCAN with spin–orbit coupling", "program": "dft", "known_error": "In our tests on 11 semiconductors with no atom heavier than tellurium, r²SCAN's split-off energies were typically 5% under the measured ones (in Carrier and Wei, arXiv:cond-mat/0403409), while its gaps are usually too narrow, and its spin splittings have had only one test against measurement (Sakano et al., arXiv:1205.3005)."}, "notes": ["The bands, and so the gap, were made self-consistent with spin–orbit coupling, with no atom moved.", "The remaining notes are on the crystal's structure and ground state.", "Without spin–orbit coupling, the gap in r²SCAN+rVV10 of a compound of Pb, Bi or Po can be far wider than the real one, as it is in PbTe and Bi₂Te₃.", "With spin–orbit coupling a gap in r²SCAN+rVV10 is usually too narrow, so it needn't be nearer the real one than the gap without."], "structure": {"cell": {"a": 4.313, "c": 11.232}, "sites": [["Bi", "1a", 0, 0, 0], ["Bi", "1b", "1/3", "2/3", 0.1532], ["Sn", "1a", 0, 0, 0.486], ["Sn", "1c", "2/3", "1/3", 0.7963], ["Se", "1b", "1/3", "2/3", 0.6747], ["Se", "1c", "2/3", "1/3", 0.3633]], "relaxed_in": "r²SCAN+rVV10", "starting_structure": "a calculated one from the Alexandria database"}, "values": {"r²SCAN_gap_without_the_coupling_eV": 0.17, "r²SCAN_gap_with_the_coupling_eV": 0.0}, "ground_state": {"method": "r²SCAN+rVV10", "program": "dft", "energy_above_hull_meV_per_atom": 58, "magnetic_order": "none"}, "notes_on_the_results": {"notes": ["With the coupling any gap is under 0.05 eV in this functional, so there are no band edges to tell of.", "The remaining notes are on the crystal's structure and ground state.", "Spin–orbit coupling takes the ground state's density of states at the Fermi level from 0.00 to 0.05 per eV per atom."]}, "run_times": {"this_property": ["r²SCAN single point, 2 runs (6 atoms): 6 s (54 k-points) and 11 s (243 k-points) on 4 vCPUs (AMD EPYC).", "r²SCAN single point with band energies, 5 runs (6 atoms, 144 k-points): from 10 s (bands at 21 k-points) to 19 s (bands at 104 k-points) on 4 vCPUs (AMD EPYC), summing to 64 s.", "r²SCAN+SOC single point with band energies (6 atoms, 144 k-points, with a search for the band edges over many further k-points): 20 s on 16 vCPUs (AMD EPYC).", "Together these used 11 vCPU-minutes."]}}